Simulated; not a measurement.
{"formula": "TlMnIBr2", "space_group": "P2_1/m", "property": "orbital make-up of the electronic states", "method": {"name": "r²SCAN+U+rVV10 (U = 1.7 eV on Mn), with Löwdin's projections of the states", "program": "our DFT code", "known_error": "In our tests on eleven compounds of Cr to Ni, VASP's U, which acts on other orbitals than our DFT code's, gave the d states 1 to 9 points more of the valence edge, in one made the lowest empty state another band's, and moved the d states' centre up by up to 0.4 eV and the anion's p down by up to 0.6 in the five where those were compared, while another choice of orbitals often changes a share by 10 to 60% of itself."}, "notes": ["Our DFT code projects the states on free atoms' orbitals, made orthogonal by Löwdin's method, and our own script averages over energy, so counts and shares are approximate.", "A shell's centre is the mean energy of the middle 80% of its filled states, over all its element's atoms, and its marks are the means around their 10% and 90% points. Its count includes its share of the bonds, so a formally empty shell has one too.", "The U lowers the filled states of the shell that it acts on and raises the empty ones, so these figures depend on its size.", "The shares of the highest filled and the lowest empty state are means over any states that are degenerate with them. Those within 0.3 eV can differ, since a flatter band nearby can outweigh that state.", "The rest of the states lies in shells that aren't named, such as most elements' outer s, or in no orbital, as between the atoms. Most metals' empty p shells aren't projected on, so their neighbours' counts and shares take in part of that weight.", "These states are calculated without spin–orbit coupling, which would split Br 4p, I 5p and Tl 6p.", "The remaining notes are on the crystal's structure and ground state.", "In our tests on five chlorides and bromides, the gap in r²SCAN with a U was up to 1.5 eV too narrow.", "With spin–orbit coupling a gap in r²SCAN+U+rVV10 is usually too narrow, so it needn't be nearer the real one than the gap without.", "r²SCAN+U+rVV10 can choose the wrong magnetic order, or give one to a crystal that really has none."], "caution": "The crystal's structure or ground state is in some doubt; see the notes after the results.", "structure": {"cell": {"a": 8.03, "b": 5.661, "c": 7.437, "beta": 82.37}, "sites": [["Tl", "2e", 0.1045, 0.25, 0.3045], ["Mn", "2e", 0.461, 0.25, 0.8171], ["I", "2e", 0.126, 0.25, 0.8109], ["Br", "2e", 0.5263, 0.25, 0.1461], ["Br", "2e", 0.7072, 0.25, 0.5786]], "relaxed_in": "r²SCAN+U+rVV10 (U = 1.7 eV on Mn)", "starting_structure": "a calculated one from the Alexandria database"}, "values": {"filled_shells": {"Tl 6s": {"electrons_per_atom": 2.0, "centre_eV": -3.75, "lower_mark_eV": -4.9, "upper_mark_eV": -0.6}, "Tl 6p": {"electrons_per_atom": 0.9, "centre_eV": null, "lower_mark_eV": null, "upper_mark_eV": -0.9}, "Mn 3d": {"electrons_per_atom": 5.2, "centre_eV": -3.49, "lower_mark_eV": -4.3, "upper_mark_eV": -1.3}, "I 5p": {"electrons_per_atom": 5.4, "centre_eV": -1.21, "lower_mark_eV": -3.2, "upper_mark_eV": -0.3}, "Br 4p": {"electrons_per_atom": 5.5, "centre_eV": -2.13, "lower_mark_eV": -4.2, "upper_mark_eV": -0.7}}, "shares_within_0.3_eV_of_the_valence_band_top_percent": {"I 5p": 59, "Br 4p": 21, "Tl 6s": 14, "Mn 3d": 4, "Tl 6p": 1, "the rest": 1}, "shares_within_0.3_eV_of_the_conduction_band_bottom_percent": {"Tl 6p": 66, "Mn 3d": 16, "Br 4p": 3, "I 5p": 2, "Tl 6s": 1, "the rest": 12}, "shares_of_the_highest_filled_state_percent": {"I 5p": 71, "Tl 6s": 15, "Br 4p": 9, "Mn 3d": 4, "the rest": 1}, "shares_of_the_lowest_empty_state_percent": {"Tl 6p": 68, "Mn 3d": 17, "Br 4p": 3, "Tl 6s": 2, "the rest": 9}}, "ground_state": {"method": "r²SCAN+U+rVV10", "program": "our DFT code", "energy_above_hull_meV_per_atom": 70, "magnetic_order": "antiferromagnetic"}, "notes_on_the_results": {"notes": ["Part of Tl 6p lies far down, among the s bands, which pull its lower mark down to −13.1 eV, and can pull its centre too, which comes out at −3.79 eV, so neither is given as a value.", "Energies are from the valence-band top, and states are counted down to −12 eV, or −17 for Tl 6s, Tl 6p, I 5p and Br 4p. A shell may have gaps between its marks, so its centre is a mean and needn't be a level. Weight in a distant band can pull a mark far out, and the centre too.", "The remaining notes are on the crystal's structure and ground state.", "The crystal's relaxation moved far from the starting structure.", "In rougher runs, whose k-points may differ, another magnetic order lies only 0.2 meV per Mn above the one that is given, and has a gap in r²SCAN+U+rVV10 that is about 0.4 eV wider."]}, "run_times": {"this_property": ["Our DFT code, r²SCAN+U+rVV10 single point with density of states (20 atoms, 36 k-points, 7×7×7 k-mesh for the density of states, spin-polarised): 88 s on 16 vCPUs (AMD EPYC)."]}}